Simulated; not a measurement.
{"formula": "MnF2", "space_group": "P4_2/mnm", "property": "relaxed structure and ground state", "method": {"name": "RPBE", "program": "dft", "in_general": "The crystal is relaxed with density functional theory in a plane-wave PAW code, using RPBE, a GGA functional, with spin. DFT starts from a learned potential's guess (PET-MAD or PET-OMat) where that lies near the starting structure, and from the starting structure too where the guess goes far. A few collinear magnetic orders are tried wherever a moment survives, and the relaxation keeps the starting symmetry unless such an order lowers it. All this is at 0 K, for perfectly ordered crystals, without zero-point energy, spin–orbit coupling, a Hubbard U or long-range dispersion forces."}, "structure": {"cell": {"a": 5.03, "c": 3.362}, "sites": [["Mn", "2a", 0, 0, 0], ["F", "4f", 0.3044, 0.3044, 0]], "relaxed_in": "RPBE", "starting_structure": "a measured one from the Crystallography Open Database", "before_relaxation": {"space_group": "P4_2/mnm", "cell": {"a": 4.874, "c": 3.311}, "sites": [["Mn", "2a", 0, 0, 0], ["F", "4f", 0.3053, 0.3053, 0]]}}, "values": {"volume_Å3_per_atom": 14.18, "density_g_per_cm3": 3.63, "formation_energy_eV_per_atom": -2.355, "band_gap_eV": 2.55, "least_direct_gap_eV": 2.59, "magnetic_order": "antiferromagnetic", "net_spin_moment_μB_per_formula_unit": 0.0, "largest_atomic_spin_moment_μB": 4.24}, "measured": ["Measured at an unlisted temperature: a = 4.874 Å and c = 3.311 Å (Baur and Khan, Acta Crystallographica B, 1971; COD 9007535). The relaxed volume is 8.1% larger. In the measured cell, the relaxed fractional coordinates put every atom within 0.01 Å of its measured place."], "notes_on_the_results": {"notes": ["Relaxed MnF₂: space group P4_2/mnm, 6 atoms in the primitive cell, 14.18 Å³ per atom, 3.63 g/cm³", "Neighbours: Mn has 6 F (2 at 2.17 and 4 at 2.18 Å) [MnF₆ octahedron, angles 79 to 101°]. F has 3 Mn (1 at 2.17 and 2 at 2.18 Å). The shortest Mn–Mn distance is 3.36 Å.", "Formation energy: −2.355 eV per atom, from α-Mn (space group I-43m, taken as ferrimagnetic, unlike the real metal) and F₂ molecules.", "Magnetism: antiferromagnetic, with no net moment. Spins are parallel out to 3.36 Å, and opposed in all of the Mn–Mn pairs at 3.93 Å and in none at 5.03 Å. The spins form alternating (100) layers, 2.5 Å apart. The moments within atomic spheres, whose radii are about 0.4 of each atom's shortest bond and so grow with it, are Mn ±4.24 μB.", "This is the lowest state found from nine collinear starts. On the structure relaxed from parallel spins, rougher runs with fewer k-points give the states these energies in meV per Mn, by the share of Mn–Mn pairs that are opposed: this order (none at 3.37 Å, all at 3.95 Å and none at 5.05 Å), −36; half at 3.37 Å, 3/4 at 3.95 Å and none at 5.05 Å, −29; all at 3.37 Å, half at 3.95 Å and none at 5.05 Å, −22; all at 3.37 Å, half at 3.95 Å and half at 5.05 Å, −22; parallel, 0. With each relaxed and with the full k-points, this state lies 38 meV per Mn below parallel spins. The list leaves out further states, from −22 up.", "Band gap (RPBE): 2.55 eV, indirect, from X to Γ. The least direct gap is 2.59 eV, at Γ."]}, "run_times": {"this_calculation": ["RPBE single point, 13 runs (spin-polarised): from 2 s (6 atoms, 72 k-points, light settings) to 8 s (6 atoms, 432 k-points) on 4 vCPUs (Intel Xeon), summing to 63 s.", "RPBE relaxation, 2 runs (6 atoms, spin-polarised, 6 steps): 20 s (175 k-points) and 60 s (432 k-points) on 4 vCPUs (Intel Xeon).", "RPBE single point with band energies, 2 runs (6 atoms, 432 k-points, spin-polarised): 10 s (bands at 24 k-points) and 15 s (bands at 138 k-points) on 4 vCPUs (Intel Xeon).", "Together these used 11 vCPU-minutes."]}}